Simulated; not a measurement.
{"formula": "Sb2Se3", "space_group": "Pnma", "property": "Bader charges", "method": {"name": "r²SCAN+rVV10, with Bader's analysis of the density", "program": "our DFT code", "known_error": "In our tests on over 100 crystals, our DFT code's and VASP's mean charges of an element differed by 0.01 e in the median, and by about 0.3 e at most, in perchlorates, where our DFT code's match a calculation with all the electrons."}, "notes": ["Sites are numbered by element in the order of the structure's list, and are given only where an element's atoms differ by 0.05 e or more.", "A Bader charge is not an oxidation state: in a salt it's usually smaller, and in an alloy it also counts how the atoms share the space.", "Our own script averages the atoms' charges, and gives any maximum of the density on a bond between two like atoms of a non-metal or metalloid to those atoms.", "The values leave out spin–orbit coupling.", "The remaining notes are on the crystal's structure and ground state.", "Without spin–orbit coupling, a narrow gap in r²SCAN+rVV10 of a compound of Sb, Te, Hg or Tl can be too wide as well as too narrow."], "structure": {"cell": {"a": 12.01, "b": 3.989, "c": 11.599}, "sites": [["Sb", "4c", 0.0302, 0.25, 0.1708], ["Sb", "4c", 0.3551, 0.25, 0.9615], ["Se", "4c", 0.053, 0.25, 0.6287], ["Se", "4c", 0.2105, 0.25, 0.306], ["Se", "4c", 0.372, 0.25, 0.5541]], "relaxed_in": "r²SCAN+rVV10", "starting_structure": "a measured one from the Crystallography Open Database"}, "values": {"mean_charges_e": {"Sb": 1.01, "Se": -0.67}, "charges_of_unlike_sites_e": {"Se1": -0.7, "Se2": -0.64, "Se3": -0.68}, "mean_basin_volumes_Å3": {"Sb": 24.0, "Se": 30.3}}, "ground_state": {"method": "r²SCAN+rVV10", "program": "our DFT code", "energy_above_hull_meV_per_atom": 0, "magnetic_order": "none"}, "run_times": {"this_property": ["Our DFT code, r²SCAN+rVV10 single point with Bader charges (20 atoms, 84 k-points): 14 s on 16 vCPUs (AMD EPYC)."]}}